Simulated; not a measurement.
{"formula": "La2Ni3PtGe4", "space_group": "P-4m2", "property": "magnetic moments under pressure", "method": {"name": "r²SCAN, from cells of slightly less and more volume with the shape and atoms relaxed, at 0 K", "program": "dft", "known_error": "In our tests of r²SCAN on three strongly magnetic metals, the net moment's fall with pressure was within 12% of the measured one in two of them, but three times too small in YFe₂, and in 29 crystals whose d ln m/d ln V was 1 or more, another meta-GGA found no magnetic order in half, and typically differed by a factor of two in the rest."}, "notes": ["The values leave out spin–orbit coupling.", "The remaining notes are on the crystal's structure and ground state.", "r²SCAN can give a metal moments that are too large, or that the real one lacks, and can choose the wrong order."], "caution": "The crystal's structure or ground state is in some doubt; see the notes after the results.", "structure": {"cell": {"a": 4.205, "c": 9.949}, "sites": [["La", "2g", 0, 0.5, 0.2564], ["Ni", "1a", 0, 0, 0], ["Ni", "2g", 0, 0.5, 0.6182], ["Pt", "1b", 0.5, 0.5, 0], ["Ge", "1c", 0.5, 0.5, 0.5], ["Ge", "1d", 0, 0, 0.5], ["Ge", "2g", 0, 0.5, 0.8607]], "relaxed_in": "r²SCAN", "starting_structure": "a calculated one from the Alexandria database"}, "values": {"log_moment_slope_with_log_volume": 1.35, "hydrostatic_bulk_modulus_GPa": 124}, "ground_state": {"method": "r²SCAN", "program": "dft", "energy_above_hull_meV_per_atom": 3, "magnetic_order": "ferromagnetic", "kind_of_order_is_decided_in_this_method": false}, "notes_on_the_results": {"notes": ["With 2% less and more volume (steps of 0.02 in ln V), and the shape and atoms relaxed, in the same magnetic order, the pressure changes by +2.59 and −2.36 GPa, which is a bulk modulus of 124 GPa. Each 1% of volume changes a by 0.37% and c by 0.27%.", "The integral of the spin density's size, which is 0.10 μB per atom, changes by −3.03% when squeezed and by +2.38% when stretched, so d ln m/d ln V is 1.35. The net moment changes by −0.027 and +0.022 μB per formula unit.", "The remaining notes are on the crystal's structure and ground state.", "The magnetic order is undecided, since the lowest states are too close to rank with confidence."]}, "run_times": {"this_property": ["r²SCAN relaxation in a fixed cell, 7 runs (10 atoms, 486 k-points, spin-polarised): from 26 s (2 steps) to 39 s (3 steps) on 16 vCPUs (AMD EPYC), summing to 4.0 min."]}}